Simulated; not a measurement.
{"material": "amorphous SiO₂/largely crystalline HfO₂ with an oxide layer of 75% Y and 25% Sc", "family": "dipole layers between amorphous silica and largely crystalline hafnia", "design": {"dopant": "Y", "codopant": "Sc", "share": 25}, "added_cations_1e14_per_cm2": {"Sc": 1.81, "Y": 5.44}, "method": "Learned potentials made this structure. NEP89 quenched the two films, and PET-MAD relaxed them, and then, with every mass set to 25 u, melted the middle of the stack at 5000 K, held it at 3200 K for 4.5 ps, cooled it to 1400 K in 9 ps and then to 100 K, and relaxed it. r²SCAN at 500 eV (PAW, Γ point, dipole correction) then relaxed it for up to 12 steps, towards 0.12 eV/Å. Atoms tagged 0 stayed where the potentials put them, and those tagged 2 moved as one body. The undoped stacks' and crystalline oxides' values were calculated beforehand in the DFT code, with the same PAW files. A threshold shift is the vacuum step of a blank, which is the same stack with a layer of HfO₂, less this stack's.", "check_against_measurements": "This method missed its check: for six elements, differences between mean shifts were 0.32 V off, where 0.25 was allowed and predicting no change gives 0.44. That supports a large change's direction, and not its size. The other quantities are unchecked. Measured with Sc alone, in other stacks: −0.05 V for a whole film of its oxide, with fixed charge taken out (Adachi et al., ECS Transactions 11(4), 157, 2007). Measured with Y alone, in other stacks: −0.14 V for 0.1 nm of its oxide, and −0.22 V for 0.7 nm (Zheng et al., IEEE Transactions on Electron Devices, 2022).", "limits": "There is no silicon channel, gate metal or fixed charge, and the layer was put at the interface by hand. The potentials have no explicit long-range electrostatics. PET-MAD's energies favour large dipoles more than r²SCAN's do, so it probably exaggerates differences between layers. The slab's free faces can set its gap. The melt's height is fixed by an assumed volume for each oxide, which the added thickness mostly repeats.", "note": "This is one small glass. Its step scatters from glass to glass by 0.6 to 1.2 V, depending on the layer, so only the mean of many is a prediction. A state's shares are as the DFT code divides it among the atoms, and another division would give other shares.", "zero_of_the_shifts": "The blank only adds HfO₂ to HfO₂, which should shift nothing, yet its vacuum step lies 0.26 ± 0.05 V from that of the stack with no layer, for an unknown cause. So the zero of these shifts is unsure by about that much, and those from the blank were mostly more negative than the measured ones.", "threshold_shift_of_all_cells_V": {"mean": -0.371, "standard_error": 0.071, "cells": 128, "mean_from_the_stack_with_no_layer": -0.106}, "r2SCAN": {"vacuum_step_hafnia_less_silica_eV": 0.148, "slab_gap_eV": 3.51, "highest_filled_state_shares": {"Si": 0.0, "O": 0.95, "Hf": 0.04, "Y": 0.01, "Sc": 0.0}, "lowest_empty_state_shares": {"Si": 0.17, "O": 0.69, "Hf": 0.03, "Y": 0.1, "Sc": 0.01}, "threshold_shift_V": -1.989, "largest_force_left_eV_per_angstrom": 1.553, "dopants": {"Sc": {"effective_coordination_number": 5.74, "oxygen_bond_angstrom": 2.104, "share_of_its_oxygens_on_Si": 0.25, "share_of_its_oxygens_on_Hf": 0.67}, "Y": {"effective_coordination_number": 5.16, "oxygen_bond_angstrom": 2.227, "share_of_its_oxygens_on_Si": 0.32, "share_of_its_oxygens_on_Hf": 0.6}}, "Si_O_Si_bridges": 41, "oxygens_on_one_Si": 13, "O_O_bonds": 0}, "structure_from_the_learned_potentials": {"cell_angstrom": [10.5, 10.5, 29.0], "elements": "Si O O O O Si Si O O O Si O Si O O Si Si O Si Si O O O O O O O Si O O Si O O O O O O O Si O Si Si O O Si O Si O O O O Si O O O O Si O O O Si O O Si O O Si O O Si Si Si O O O O Hf O O Hf Hf O O O O O Hf O O O O O Hf O O O Hf O O O O O O Hf O O Hf Hf Hf O O O O O Hf O O Hf Hf Hf O O Hf O O Hf O O O O Hf Hf O O Hf O Hf O Hf Hf O Hf Hf O O Y O O Y Sc O O Sc Y O Y O O Y Y O O O O", "tags": "11111010010010001101010101001101001111001001101010010010000111100101101111211121121112111212112221221111212212122111111222222121212211222212222211111111111111111111", "positions_angstrom": [[0.463, 4.8, 15.218], [7.877, 7.97, 14.835], [2.925, 8.865, 10.86], [9.584, 7.759, 12.953], [1.995, 3.271, 11.626], [1.683, 9.349, 5.826], [0.283, 6.469, 10.103], [3.358, 4.165, 8.422], [4.925, 0.256, 5.584], [7.201, 8.379, 12.14], [9.61, 0.079, 6.01], [5.833, 0.377, 8.05], [3.11, 2.199, 11.368], [0.012, 7.313, 8.702], [5.95, 8.423, 5.254], [5.747, 9.278, 8.32], [8.009, 2.158, 9.944], [5.966, 5.487, 11.735], [7.364, 8.308, 6.098], [5.859, 1.572, 11.77], [2.105, 6.207, 7.67], [1.234, 7.181, 11.358], [8.967, 1.576, 5.832], [10.48, 3.648, 16.241], [4.511, 8.769, 7.375], [5.797, 8.806, 9.853], [7.072, 8.589, 7.682], [4.584, 9.181, 5.781], [8.699, 1.015, 10.94], [2.584, 0.744, 11.849], [1.116, 0.447, 8.131], [4.539, 2.403, 12.156], [8.209, 4.13, 6.523], [3.106, 8.949, 5.103], [8.555, 10.179, 13.393], [3.339, 6.101, 12.398], [5.52, 10.47, 11.818], [7.039, 1.757, 12.877], [8.014, 2.541, 6.754], [8.266, 6.064, 8.423], [8.258, 8.584, 13.396], [0.682, 6.831, 7.298], [0.907, 7.991, 6.22], [0.656, 9.581, 12.032], [5.846, 8.953, 11.454], [1.533, 2.036, 8.116], [8.559, 1.111, 12.614], [8.243, 2.182, 8.326], [1.266, 5.195, 9.802], [2.145, 10.183, 7.138], [6.48, 2.259, 6.347], [1.86, 10.066, 11.068], [10.131, 0.107, 7.568], [10.202, 5.732, 6.642], [6.414, 2.041, 10.308], [7.892, 6.78, 5.929], [8.597, 5.654, 6.873], [3.987, 2.076, 7.156], [8.492, 9.428, 5.691], [9.578, 5.944, 10.979], [4.965, 6.209, 12.732], [3.545, 6.529, 9.862], [8.567, 3.558, 10.527], [5.31, 1.259, 6.788], [0.48, 10.253, 5.132], [3.521, 1.993, 9.791], [3.064, 2.584, 8.354], [1.218, 10.451, 9.65], [4.77, 7.827, 11.993], [2.675, 5.5, 8.989], [3.17, 7.297, 11.267], [0.611, 8.108, 12.682], [3.726, 7.394, 16.308], [3.621, 0.153, 15.997], [1.937, 9.344, 22.083], [6.112, 8.326, 17.189], [7.223, 9.763, 18.165], [7.129, 8.042, 19.661], [8.936, 9.344, 22.082], [0.261, 9.703, 18.288], [1.956, 6.762, 19.761], [3.687, 9.018, 23.896], [0.246, 8.043, 19.7], [3.586, 2.792, 16.26], [2.105, 0.21, 18.288], [1.933, 1.372, 21.882], [0.164, 4.164, 18.535], [0.175, 5.493, 20.247], [3.665, 5.543, 20.278], [5.436, 4.093, 22.082], [0.106, 2.806, 20.039], [8.937, 4.096, 22.085], [5.369, 6.838, 19.795], [5.377, 0.285, 18.201], [3.686, 1.326, 23.836], [0.185, 6.578, 23.846], [3.688, 10.457, 22.365], [1.468, 8.326, 17.327], [7.187, 6.576, 23.841], [1.938, 4.096, 22.08], [9.028, 0.432, 18.292], [7.195, 0.25, 20.126], [3.717, 0.334, 20.339], [5.391, 1.616, 19.78], [0.189, 3.766, 23.895], [8.952, 8.408, 17.797], [5.436, 7.872, 23.472], [0.185, 10.459, 22.366], [7.15, 4.345, 18.448], [7.185, 3.767, 23.897], [3.728, 2.77, 19.722], [0.186, 9.02, 23.895], [8.934, 1.373, 21.885], [8.824, 3.092, 18.114], [1.888, 7.16, 15.745], [3.679, 7.926, 19.439], [10.352, 6.298, 15.788], [8.856, 1.74, 19.842], [8.952, 7.043, 19.792], [8.936, 7.873, 23.472], [8.938, 6.624, 21.888], [3.688, 6.576, 23.844], [5.436, 2.621, 23.471], [5.434, 1.372, 21.885], [0.186, 1.326, 23.838], [2.027, 1.557, 19.824], [7.184, 9.018, 23.896], [7.133, 2.842, 20.007], [5.434, 6.62, 21.888], [7.321, 0.532, 16.39], [8.936, 2.621, 23.471], [1.935, 7.874, 23.476], [9.048, 5.734, 18.262], [7.162, 5.511, 20.168], [0.187, 5.211, 22.373], [5.437, 9.343, 22.08], [3.687, 5.21, 22.37], [7.187, 1.325, 23.842], [8.614, 6.934, 16.444], [7.187, 5.208, 22.37], [1.935, 6.624, 21.891], [1.936, 2.621, 23.468], [7.188, 10.459, 22.368], [3.686, 3.767, 23.896], [7.276, 5.483, 16.477], [5.313, 1.474, 16.238], [5.354, 5.658, 18.146], [5.335, 6.273, 14.252], [3.764, 9.222, 17.631], [5.567, 6.676, 16.176], [2.029, 5.193, 15.406], [0.264, 0.22, 20.173], [2.144, 1.395, 16.528], [3.589, 4.102, 17.98], [1.669, 2.785, 18.123], [7.594, 5.515, 10.323], [5.751, 2.976, 17.893], [1.766, 5.516, 18.205], [10.449, 3.728, 11.934], [9.181, 1.658, 16.267], [1.576, 7.935, 13.928], [0.333, 0.396, 16.409], [9.641, 2.076, 13.253], [10.459, 4.724, 13.728]]}, "structure_after_r2SCAN": {"cell_angstrom": [10.5, 10.5, 29.0], "elements": "Si O O O O Si Si O O O Si O Si O O Si Si O Si Si O O O O O O O Si O O Si O O O O O O O Si O Si Si O O Si O Si O O O O Si O O O O Si O O O Si O O Si O O Si O O Si Si Si O O O O Hf O O Hf Hf O O O O O Hf O O O O O Hf O O O Hf O O O O O O Hf O O Hf Hf Hf O O O O O Hf O O Hf Hf Hf O O Hf O O Hf O O O O Hf Hf O O Hf O Hf O Hf Hf O Hf Hf O O Y O O Y Sc O O Sc Y O Y O O Y Y O O O O", "tags": "11111010010010001101010101001101001111001001101010010010000111100101101111211121121112111212112221221111212212122111111222222121212211222212222211111111111111111111", "positions_angstrom": [[1.276, 5.02, 14.617], [7.724, 8.376, 14.681], [2.987, 8.904, 10.902], [9.693, 7.838, 13.304], [2.022, 3.276, 11.512], [1.683, 9.349, 5.826], [0.306, 6.541, 10.119], [3.358, 4.165, 8.422], [4.925, 0.256, 5.584], [7.369, 8.381, 11.954], [9.61, 0.079, 6.01], [5.833, 0.377, 8.05], [3.108, 2.164, 11.33], [0.012, 7.313, 8.702], [5.95, 8.423, 5.254], [5.747, 9.278, 8.32], [8.0, 2.31, 9.92], [5.907, 5.423, 11.609], [7.364, 8.308, 6.098], [5.868, 1.577, 11.741], [2.105, 6.207, 7.67], [1.288, 7.228, 11.33], [8.967, 1.576, 5.832], [11.511, 3.482, 15.15], [4.511, 8.769, 7.375], [5.786, 8.79, 9.836], [7.072, 8.589, 7.682], [4.584, 9.181, 5.781], [8.807, 1.263, 10.912], [2.51, 0.756, 11.845], [1.116, 0.447, 8.131], [4.526, 2.36, 12.124], [8.209, 4.13, 6.523], [3.106, 8.949, 5.103], [8.692, 10.316, 13.105], [3.394, 6.105, 12.335], [5.637, 10.458, 11.825], [7.026, 1.863, 12.856], [8.014, 2.541, 6.754], [8.266, 6.064, 8.423], [8.316, 8.772, 13.254], [0.682, 6.831, 7.298], [0.907, 7.991, 6.22], [0.591, 9.529, 11.947], [5.911, 8.94, 11.429], [1.533, 2.036, 8.116], [8.577, 1.322, 12.555], [8.243, 2.182, 8.326], [1.242, 5.222, 9.807], [2.145, 10.183, 7.138], [6.48, 2.259, 6.347], [1.842, 10.045, 11.064], [10.131, 0.107, 7.568], [10.202, 5.732, 6.642], [6.431, 2.039, 10.288], [7.892, 6.78, 5.929], [8.597, 5.654, 6.873], [3.987, 2.076, 7.156], [8.492, 9.428, 5.691], [9.563, 6.116, 10.99], [5.008, 6.152, 12.69], [3.531, 6.571, 9.823], [8.5, 3.742, 10.459], [5.31, 1.259, 6.788], [0.48, 10.253, 5.132], [3.541, 1.944, 9.763], [3.064, 2.584, 8.354], [1.238, 10.418, 9.628], [4.868, 7.82, 11.992], [2.675, 5.5, 8.989], [3.212, 7.322, 11.257], [0.698, 8.111, 12.715], [4.281, 8.103, 15.656], [4.097, 0.823, 15.34], [2.492, 10.188, 21.428], [6.374, 8.86, 17.147], [7.708, 10.416, 17.624], [7.774, 8.898, 19.205], [9.491, 10.188, 21.426], [0.82, 10.416, 17.73], [2.543, 7.646, 19.122], [4.243, 9.862, 23.24], [0.699, 8.863, 19.196], [4.133, 3.38, 15.685], [2.608, 0.992, 17.656], [2.488, 2.216, 21.226], [0.726, 4.962, 18.037], [0.802, 6.288, 19.584], [4.194, 6.387, 19.593], [5.992, 4.936, 21.426], [0.634, 3.624, 19.496], [9.492, 4.94, 21.429], [5.938, 7.681, 19.067], [5.905, 0.984, 17.565], [4.241, 2.169, 23.18], [0.741, 7.421, 23.191], [4.243, 11.301, 21.71], [2.114, 8.876, 17.093], [7.742, 7.42, 23.186], [2.493, 4.94, 21.424], [9.541, 1.044, 17.71], [7.715, 1.053, 19.472], [4.272, 1.142, 19.664], [5.959, 2.374, 19.102], [0.744, 4.61, 23.239], [9.434, 8.951, 17.071], [5.991, 8.716, 22.816], [0.741, 11.303, 21.71], [7.708, 5.029, 17.851], [7.74, 4.61, 23.241], [4.317, 3.565, 19.078], [0.741, 9.864, 23.239], [9.489, 2.216, 21.229], [9.518, 3.808, 17.387], [2.467, 7.424, 15.662], [4.212, 8.798, 18.945], [10.963, 6.222, 15.547], [9.458, 2.464, 19.18], [9.468, 7.825, 19.183], [9.491, 8.716, 22.817], [9.493, 7.467, 21.232], [4.243, 7.42, 23.188], [5.991, 3.464, 22.816], [5.989, 2.215, 21.23], [0.741, 2.17, 23.182], [2.618, 2.356, 19.182], [7.74, 9.861, 23.24], [7.765, 3.608, 19.359], [5.989, 7.463, 21.232], [7.816, 1.004, 15.781], [9.492, 3.465, 22.815], [2.491, 8.717, 22.82], [9.552, 6.403, 17.722], [7.682, 6.321, 19.506], [0.742, 6.055, 21.717], [5.993, 10.186, 21.424], [4.243, 6.054, 21.715], [7.742, 2.169, 23.187], [9.287, 7.312, 15.859], [7.742, 6.052, 21.714], [2.49, 7.467, 21.235], [2.492, 3.465, 22.812], [7.743, 11.303, 21.713], [4.242, 4.611, 23.24], [7.87, 6.004, 15.895], [5.83, 2.086, 15.557], [5.919, 6.293, 17.53], [5.55, 6.188, 14.151], [4.254, 9.965, 17.034], [6.137, 7.315, 15.718], [2.77, 5.553, 14.95], [0.801, 1.062, 19.525], [2.572, 2.142, 15.854], [4.181, 4.781, 17.29], [2.21, 3.611, 17.549], [7.575, 5.705, 10.328], [6.345, 3.622, 17.255], [2.408, 6.321, 17.521], [10.519, 3.871, 11.768], [9.723, 2.111, 15.654], [1.784, 8.095, 13.84], [0.848, 0.794, 15.83], [9.592, 2.353, 13.224], [11.134, 5.252, 13.16]]}, "run_times": ["melt and quench of 2 cells with the learned potential PET-MAD, 64 runs (164 atoms): 2,374 to 6,176 s each on 4 vCPUs (AMD EPYC, Intel Xeon).", "r²SCAN relaxation, 128 runs (164 atoms): 116 to 1,543 s each on 16 vCPUs (AMD EPYC, Intel Xeon).", "HSE06 single point, 4 runs (164 atoms): 417 to 856 s each on 16 vCPUs (AMD EPYC, Intel Xeon)."]}